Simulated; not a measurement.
{"material": "amorphous In₁₅S₈₅", "nominal_atomic_percent": {"In": 15.0, "S": 85.0}, "how_its_cells_were_made": "A learned potential (a NEP) cooled 6 melts of about 100 atoms (starting temperature 1200 K) at 0.7 to 2.1 K/ps, under 0.3 GPa, and another, PET-MAD, annealed them. VASP, in r²SCAN+rVV10 without spin, then relaxed each glass's atoms and volume at 0 K. The melts were cooled under a load, which was chosen to bring six trial glasses near their measured densities. So fast a quench leaves more disorder than a real glass has, and the composition may really crystallise or unmix.", "cell": "Number 4 of 6. One cell's values scatter about the glass's.", "atoms_in_the_cell": {"In": 14, "S": 83}, "structure": {"method": "A learned potential's quench, last relaxed in r²SCAN+rVV10 by our DFT code.", "cubic_cell_side_angstrom": 13.8, "positions_angstrom": {"In": [[2.1, 2.01, 5.76], [0.79, 9.17, 6.74], [2.09, 5.79, 6.46], [1.13, 8.94, 3.1], [11.58, 6.98, 11.36], [12.14, 5.31, 7.67], [0.93, 9.24, 13.19], [12.19, 10.56, 1.6], [10.45, 9.22, 4.52], [0.88, 7.07, 9.55], [12.86, 6.67, 1.01], [11.32, 8.56, 7.94], [13.17, 11.89, 5.27], [3.11, 5.62, 2.5]], "S": [[7.1, 6.34, 7.53], [1.53, 7.37, 1.16], [11.44, 3.41, 6.22], [2.55, 7.94, 7.97], [3.96, 4.81, 12.85], [7.91, 3.3, 4.69], [0.6, 0.89, 8.79], [3.72, 3.46, 8.97], [9.24, 2.88, 1.7], [5.83, 8.18, 10.7], [0.56, 4.06, 5.18], [1.49, 1.22, 10.61], [10.72, 12.84, 8.45], [12.79, 7.34, 6.24], [10.1, 6.26, 0.81], [5.21, 4.71, 9.69], [9.29, 8.21, 1.27], [9.38, 9.24, 6.7], [11.18, 11.54, 3.79], [1.05, 13.51, 11.94], [9.73, 2.15, 10.61], [5.13, 7.2, 1.68], [9.66, 5.99, 12.65], [9.78, 2.6, 7.11], [12.25, 8.73, 13.32], [12.63, 1.03, 3.23], [8.65, 8.11, 3.18], [6.3, 7.79, 12.64], [10.41, 6.27, 9.13], [2.02, 0.18, 7.44], [6.22, 12.34, 3.66], [6.25, 4.01, 1.24], [2.55, 7.23, 4.44], [10.0, 13.22, 0.69], [11.38, 0.94, 11.04], [0.74, 3.99, 3.09], [8.9, 1.67, 5.48], [6.04, 4.21, 13.03], [4.23, 10.15, 0.28], [3.99, 10.29, 2.25], [5.43, 1.03, 11.77], [2.01, 0.05, 2.79], [4.61, 4.35, 4.12], [6.82, 4.49, 8.42], [12.82, 8.71, 9.96], [5.02, 13.75, 10.09], [7.66, 12.18, 7.24], [12.96, 10.84, 7.52], [2.95, 3.96, 0.55], [5.9, 10.23, 10.48], [12.4, 8.37, 3.03], [7.36, 0.51, 12.39], [10.8, 12.87, 10.64], [11.63, 12.28, 13.68], [9.18, 4.24, 3.5], [2.02, 10.36, 11.27], [2.6, 12.16, 12.09], [5.61, 6.84, 6.21], [13.47, 5.52, 12.32], [5.74, 11.82, 6.91], [3.75, 3.88, 6.92], [0.48, 0.75, 1.75], [1.38, 6.64, 11.91], [1.55, 10.64, 4.9], [8.8, 11.66, 1.28], [5.82, 10.37, 3.27], [5.95, 5.88, 4.4], [7.56, 11.01, 13.59], [7.78, 0.22, 8.48], [11.29, 0.73, 7.76], [8.71, 10.01, 12.12], [5.98, 2.08, 1.71], [0.58, 4.83, 8.55], [13.48, 0.55, 4.98], [7.94, 10.75, 10.4], [5.93, 0.98, 8.52], [12.75, 4.47, 2.27], [5.09, 12.96, 5.27], [3.18, 1.6, 3.59], [8.06, 1.41, 2.14], [8.55, 2.19, 12.28], [0.87, 10.85, 1.37], [4.45, 7.82, 13.72]]}}, "density": {"method": "The volume that VASP's r²SCAN+rVV10 gave after the learned potential's quench.", "known_error": "It was about 4% under the measured density in 32 chalcogenide glasses and films.", "g_per_cm3": 2.7}, "thermal_conductivity": {"method": "Calculated by the harmonic theory of Allen and Feldman, in r²SCAN+rVV10 without spin, by our plane-wave PAW DFT code. That relaxed the cell's atoms again at its volume, to 0.003 eV/Å, and found its force constants by perturbation theory, at 300 eV and Γ. They were interpolated to 4×4×4 wavevectors, with the long-ranged forces of the Born charges. A mode's diffusivity sums its couplings to the others by the heat flux, and we gave that sum's delta function a Gaussian's standard deviation of 0.66 meV, which is four spacings of the lower half of the modes. The modes have Bose–Einstein statistics, and the structure is frozen at every temperature. Anharmonicity, the long free paths of sound waves, any electrons' heat and a film's interfaces are left out.", "known_error": "It usually reads low, and it failed its check on changes. For about 35 chalcogenide glasses and films at room temperature, it gave a median of about 0.75 of the measured value, and 0.6 to 1.15 for eight in ten. Most bulk selenides read about 0.7, as did Ge₂Sb₂Te₅, the best-measured film, while one laboratory's films and two Te-rich glasses mostly read high. It followed the changes among bulk Ge–Ga–Se glasses, but among like tellurides it did worse than assuming none. Other temperatures are unchecked, and many such glasses soften or crystallise below 600 K.", "at_300_k_w_per_m_k": 0.149, "along_x_y_and_z_at_300_k_w_per_m_k": [0.1, 0.134, 0.213], "by_temperature_w_per_m_k": {"100 K": 0.127, "150 K": 0.139, "200 K": 0.144, "250 K": 0.147, "300 K": 0.149, "400 K": 0.151, "500 K": 0.152, "600 K": 0.152}}, "dielectric_response": {"method": "Perturbation theory in r²SCAN+rVV10 by our DFT code, on one shifted k-point, with the ions' part from the harmonic modes at Γ. One soft mode can dominate that part in a cell.", "known_error": "These weren't checked against measurements, and defect levels in a quenched cell's gap can inflate them. In 99 chalcogenide cells the electronic constant was a median 6% above that of a method in VASP, and the static one 9%.", "electronic_dielectric_constant": 5.36, "static_dielectric_constant": 8.11, "mean_born_charges_e": {"In": 2.8, "S": -0.47}}, "notes_on_the_results": {"remarks": ["1 of the 6 melts showed Bragg peaks at first, and ended amorphous only when cooled again, faster."]}, "run_times": ["r²SCAN+rVV10 relaxation, perturbation theory with a field and Allen–Feldman sums in our DFT code (97 atoms): 586 s on 16 vCPUs (AMD EPYC)."]}